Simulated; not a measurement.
{"formula": "Sc3Zr2In4", "space_group": "C2/m", "property": "relaxed structure and formation energy", "method": {"name": "r²SCAN", "program": "dft", "known_error": "On alloys and other crystals with few anions or none in our tests, it missed measured formation enthalpies by 0.05 eV per atom and volumes by 1.5% on average. Its competing phases and elements may have used any of our builds. Put on one zero, their energies agreed within 0.13 meV per atom in nine of ten, but about one magnetic run in fifty ended in another state."}, "notes": ["A learned potential took the relaxation's first steps, and DFT finished it. No distortion of lower symmetry was looked for, except any that an order of spins or orbitals brings, so the crystal may be unstable against one.", "The hull is built from a list of measured and predicted phases of these elements, in the same method. Most of those were relaxed by a learned potential and then loosely by DFT, which in a few left the potential's cell as it was.", "In our tests the cohesive energies of 22 transition metals missed by 0.4 eV per atom on average, and a compound carries its elements' errors in proportion.", "The states at the Fermi level are averaged over about 0.1 eV.", "A label such as Sc1 counts that element's sites, in the structure's order.", "The formation energy is relative to hcp Sc (ferromagnetic in r²SCAN, unlike the real metal; the moments lower that metal by about 40 meV per Sc atom), ω-Zr (lower in r²SCAN than its usual form) and tetragonal In.", "Our list of phases has no other structure of this formula, so none was compared.", "r²SCAN can give a metal moments that are too large, or that the real one lacks, and can choose the wrong order."], "structure": {"cell": {"a": 9.461, "b": 4.555, "c": 9.605, "beta": 100.95}, "sites": [["Sc", "2a", 0, 0, 0], ["Sc", "4i", 0.3268, 0, 0.4301], ["Zr", "4i", 0.3432, 0, 0.7809], ["In", "4i", 0.0012, 0, 0.6602], ["In", "4i", 0.3267, 0, 0.1047]], "relaxed_in": "r²SCAN", "before_relaxation": {"source": "a calculated one from the Alexandria database", "space_group": "C2/m", "cell": {"a": 9.267, "b": 4.661, "c": 9.534, "beta": 98.46}, "sites": [["Sc", "2a", 0, 0, 0], ["Sc", "4i", 0.3243, 0, 0.433], ["Zr", "4i", 0.343, 0, 0.7789], ["In", "4i", 0.0048, 0, 0.6617], ["In", "4i", 0.3269, 0, 0.105]]}}, "values": {"formation_energy_eV_per_atom": -0.413, "energy_above_hull_meV_per_atom": 74, "cohesive_energy_eV_per_atom": 4.09, "band_gap_eV": 0.0, "states_at_fermi_level_per_eV_per_atom": 0.55, "unenhanced_sommerfeld_coefficient_mJ_per_K2_per_mol_of_atoms": 1.3, "density_g_per_cm3": 6.35, "volume_Å3_per_atom": 22.58, "magnetic_order": "antiferromagnetic", "kind_of_order_is_decided_in_this_method": true, "net_moment_μB_per_formula_unit": 0.0, "dimensions_of_bonding": 3, "is_polar": false, "nearest_neighbours_Å": {"Sc–In": 3.02, "Zr–In": 3.07}, "neighbours": {"Sc1": "8 In (2 at 3.06, 4 at 3.08 and 2 at 3.27 Å) and 4 Zr at 3.26 Å [cuboctahedron]", "Sc2": "6 In at 3.02 to 3.38 Å, 3 Sc (2 at 3.14 and 1 at 3.30 Å) and 3 Zr (2 at 3.26 and 1 at 3.34 Å) [cuboctahedron]", "Zr": "7 In at 3.07 to 3.22 Å and 5 Sc (4 at 3.26 and 1 at 3.34 Å) [cuboctahedron]", "In1": "6 Sc at 3.02 to 3.38 Å, 3 Zr (2 at 3.07 and 1 at 3.22 Å) and 3 In (1 at 3.07 and 2 at 3.40 Å) [cuboctahedron]", "In2": "4 Sc (1 at 3.06, 2 at 3.08 and 1 at 3.13 Å), 4 Zr (3 at 3.11 and 1 at 3.14 Å) and 4 In (2 at 3.20 and 2 at 3.40 Å) [cuboctahedron]"}, "lowest_mixture_of_other_formulas": [{"formula": "ScIn", "space_group": "P4/mmm", "share_of_atoms": 0.667, "formation_energy_eV_per_atom": -0.556, "structure_is_from": "the Materials Project"}, {"formula": "Zr5In3", "space_group": "I4/mcm", "share_of_atoms": 0.222, "formation_energy_eV_per_atom": -0.375, "structure_is_by_analogy": true}, {"formula": "Zr3In", "space_group": "Pm-3m", "share_of_atoms": 0.111, "formation_energy_eV_per_atom": -0.298, "structure_is_from": "the Materials Project"}], "energy_above_that_mixture_meV_per_atom": 74}, "run_times": {"relaxation_and_ground_state": ["The learned potential PET-MAD, first guess at the structure, which DFT may not use (9 atoms): 12 s on 4 vCPUs (AMD EPYC).", "r²SCAN single point, 2 runs (9 atoms): 13 s (180 k-points, light settings) and 14 s (50 k-points, spin-polarised) on 4 vCPUs.", "r²SCAN single point, 32 runs (spin-polarised): from 11 s (9 atoms, 180 k-points, light settings) to 31 s (18 atoms, 240 k-points) on 16 vCPUs, summing to 9.5 min.", "r²SCAN relaxation, 2 runs (spin-polarised, 7 steps): 29 s (9 atoms, 180 k-points) and 46 s (18 atoms, 100 k-points) on 16 vCPUs (AMD EPYC).", "r²SCAN single point with band energies (18 atoms, 240 k-points, bands at 186 k-points, spin-polarised): 73 s on 16 vCPUs (AMD EPYC).", "Together these used 3.2 vCPU-hours."]}}